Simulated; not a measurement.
{"formula": "LiH", "space_group": "Fm-3m", "property": "a first look at the phonon spectrum and its stability", "method": {"name": "harmonic phonons in a learned potential, starting from the crystal as relaxed in r²SCAN", "program": "the learned potential PET-OMat", "settings": {"potential": "PET-OMat"}, "run_in": "PET-OMat", "by_quantity": ["standard entropy: PET-OMat, harmonic, on a structure that the potential relaxed and DFT didn't, at 298 K", "heat capacity: PET-OMat, harmonic, at constant volume, on a structure that the potential relaxed and DFT didn't, at 298 K", "highest phonon at Γ without LO–TO splitting: PET-OMat, harmonic, on a structure that the potential relaxed and DFT didn't"], "in_general": "The potential, and not DFT, relaxes the crystal. Force constants come from moving each atom in a supercell. A potential has no electric fields or spins, so the LO–TO splitting is missing. In PET-MAD, 14 of 217 non-magnetic crystals known at room temperature have imaginary modes, and nine in ten of the stable ones' entropies lie within 8% of measured ones (CRC Handbook; Robie and Hemingway, 1995). The potential gives the forces, and no DFT is run. Our own scripts relax the crystal, and find the force constants and frequencies at the calculated wavevectors. phonopy interpolates, and the scripts sum over its modes."}, "notes": ["Dispersion: every mode's frequency in cm⁻¹ along three lines from Γ, in the reciprocal axes of the conventional cell, up to the wave that doubles the primitive cell. A point with * is interpolated."], "structure": {"cell": {"a": 4.006}, "sites": [["Li", "4a", 0, 0, 0], ["H", "4b", 0.5, 0.5, 0.5]], "relaxed_in": "r²SCAN", "starting_structure": "a measured one, of the deuterated compound, from the Crystallography Open Database"}, "values": {"has_no_imaginary_phonon_by_a_learned_potential": true, "lowest_optical_phonon_at_Γ_(negative_if_imaginary)_by_a_learned_potential_in_cm⁻¹": 604, "highest_phonon_at_Γ_without_the_LO_shift_by_a_learned_potential_in_cm⁻¹": 604, "lowest_phonon_among_the_waves_that_double_the_cell_(negative_if_imaginary)_by_a_learned_potential_in_cm⁻¹": 265, "most_imaginary_phonon_(negative_or_0_if_there_is_none)_by_a_learned_potential_in_cm⁻¹": 0, "top_of_the_phonon_spectrum_by_a_learned_potential_in_cm⁻¹": 1116, "mean_phonon_frequency_by_a_learned_potential_in_cm⁻¹": 600, "ratio_of_the_lowest_phonon_gap's_upper_edge_to_its_lower_(1_if_there_is_no_gap)_by_a_learned_potential": 1.13, "zero-point_energy_by_a_learned_potential_in_meV_per_atom": 111.7, "vibrational_entropy_at_298_K_by_a_learned_potential_in_J/(K·mol_of_atoms)": 9.7, "harmonic_heat_capacity_at_298_K_by_a_learned_potential_in_J/(K·mol_of_atoms)": 13.6}, "notes_on_the_results": {"notes": ["Harmonic phonons in the learned potential PET-OMat, which learned PBE, from moving each atom in a supercell at least 13 Å across. The potential itself relaxed the crystal, to 8.04 Å³ per atom, and every value here is for that structure, which DFT didn't relax. The potential has no electric fields, so a polar insulator's LO–TO splitting is missing, and the top of its spectrum may be too low.", "Stability: no mode is imaginary at the wavevectors that were calculated, and the interpolation finds none between them, though it can miss a weak instability to a uniform strain.", "At Γ the optical modes are at 604 (×3) cm⁻¹. The whole spectrum's top is 1116 cm⁻¹.", "On the zone's boundary, where a wave doubles the cell, the lowest mode at each point is 265 cm⁻¹ at L and 306 cm⁻¹ at X. The softest has 100% of its kinetic energy on Li, and moves the atoms mostly across the wavevector. Li moves furthest.", "Branches, with each element's share of their kinetic energy: 3 from 0 to 532 cm⁻¹ (98% Li); 3 from 604 to 1116 cm⁻¹ (98% H). The gap between them is 72 cm⁻¹ wide, and the frequency of its upper edge is 1.13 times that of its lower edge.", "The mean frequency is 600 cm⁻¹. By element it is 332 for Li and 869 for H. At 298 K the root-mean-square displacement along one axis is 0.120 Å for Li and 0.151 Å for H.", "The zero-point energy is 111.7 meV per atom, and the vibrational free energy, with it, is 101 meV per atom at 298 K, 50 at 600 K and −65 at 1000 K. At 298 K the entropy is 9.7 and the heat capacity at constant volume 13.6 J/(K·mol of atoms), which is 55% of 3R. These leave out anharmonicity, thermal expansion and any part of the electrons or spins.", "Along (ζ, 0, 0), ζ = 0: 0 (×3), 604 (×3); ζ = 1/4*: 156 (×2), 186, 657 (×2), 924; ζ = 1/2: 241 (×2), 330, 720 (×2), 1067; ζ = 3/4*: 290 (×2), 397, 797 (×2), 1063; ζ = 1: 306 (×2), 410, 833 (×2), 1050.", "Along (ζ, ζ, 0), ζ = 0: as above; ζ = 1/4: 161, 197, 287, 670, 672, 1072; ζ = 1/2: 252, 318, 433, 771, 829, 1048; ζ = 3/4: 295, 382, 385, 820, 940, 986; ζ = 1: 306 (×2), 410, 833 (×2), 1050.", "Along (ζ, ζ, ζ), ζ = 0: as above; ζ = 1/8*: 121 (×2), 189, 641 (×2), 896; ζ = 1/4*: 203 (×2), 349, 703 (×2), 1096; ζ = 3/8*: 249 (×2), 487, 749 (×2), 1075; ζ = 1/2: 265 (×2), 532, 769 (×2), 1081."]}, "run_times": {"this_calculation": ["The learned potential PET-OMat, relaxation, and finite-displacement phonons in a supercell (256 atoms, 12 displacements): 15 s on 4 vCPUs (AMD EPYC).", "phonopy, phonon spectrum and thermal properties from given force constants (2 atoms): 3 s on 4 vCPUs (AMD EPYC).", "phonopy, phonon dispersion from given force constants (2 atoms): 2 s on 4 vCPUs (AMD EPYC).", "Together these used 80 vCPU-seconds."]}}